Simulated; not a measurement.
{"formula": "LiYb3Cd2", "space_group": "P-3m1", "property": "plasma frequency and Fermi velocity", "method": {"name": "r²SCAN", "program": "The DFT code and BoltzTraP2 26.3.1", "known_error": "In our tests on 28 metals, its plasma frequencies missed the measured ones by 13% in the median and were mostly too high, most of all in the magnets Fe and FeSn, at 1.7 and 2.6 times the measured."}, "notes": ["BoltzTraP2 interpolated the bands from 1082 irreducible k-points. The sums over the Fermi surface are at 300 K, without spin–orbit coupling. The plasma frequency is Drude's, unscreened. All electrons are taken to have one mean free path λ, which isn't calculated. Correlations that make electrons heavier are left out.", "The remaining notes are on the crystal's structure and ground state.", "r²SCAN binds trivalent Yb too weakly, by about 0.6 eV for each Yb atom beyond its usual error, and divalent YbCl₂ by 0.4, in our tests against measurement. It also puts Yb's filled 4f levels too high, which narrows the gap of a compound of divalent Yb or closes it."], "caution": "The crystal's structure or ground state is in some doubt; see the notes after the results.", "values": {"plasma_frequency_eV": 3.44, "rms_fermi_velocity_1e5_m_per_s": 3.45, "resistivity_times_mean_free_path_1e-16_ohm_m2": 15.9, "lowest_plasma_frequency_eV": 3.39, "highest_plasma_frequency_eV": 3.54, "resistivity_times_mean_free_path_along_best_axis_1e-16_ohm_m2": 15.4, "resistivity_times_mean_free_path_along_worst_axis_1e-16_ohm_m2": 16.2}, "structure": {"cell": {"a": 5.313, "c": 6.516}, "sites": [["Li", "1a", 0, 0, 0], ["Yb", "1b", 0, 0, 0.5], ["Yb", "2d", "1/3", "2/3", 0.1771], ["Cd", "2d", "1/3", "2/3", 0.6824]], "relaxed_in": "r²SCAN", "starting_structure": "a guess, made by putting other elements into another crystal's structure, and relaxing or resizing it with learned potentials"}, "ground_state": {"method": "r²SCAN", "program": "dft", "energy_above_hull_meV_per_atom": 6, "magnetic_order": "none"}, "notes_on_the_results": {"notes": ["The plasma frequency is 3.39 eV in the ab plane and 3.54 along c, with a root mean square of 3.44. On their own k-mesh, these sums have 1.01 states per eV and atom at the Fermi level.", "The resistivity times λ is 16.2 × 10⁻¹⁶ Ω m² in the ab plane and 15.4 along c, with a harmonic mean of 15.9.", "The remaining notes are on the crystal's structure and ground state.", "Spin–orbit coupling takes the ground state's density of states at the Fermi level from 1.09 to 2.37 per eV per atom. So large a change may come from a sharp peak, and is then unreliable."]}, "run_times": {"this_property": ["r²SCAN single point with band energies, 2 runs (6 atoms, 288 k-points): 19 s (bands at 60 k-points) and 19 s (bands at 156 k-points) on 4 vCPUs (Intel Xeon).", "r²SCAN single point with band energies, 5 runs (6 atoms, 288 k-points): from 14 s (bands at 394 k-points) to 39 s (bands at 1,082 k-points) on 16 vCPUs (Intel Xeon), summing to 1.8 min.", "BoltzTraP2, band interpolation and Boltzmann transport, 4 runs (6 atoms, 25 bands): from 8 s (60 irreducible k-points) to 17 s (1,082 irreducible k-points) on 4 vCPUs (AMD EPYC), summing to 47 s.", "Together these used 35 vCPU-minutes."]}}